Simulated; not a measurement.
{"formula": "TaVGaC", "space_group": "P-6m2", "property": "orbital make-up of the electronic states", "method": {"name": "r²SCAN, with Löwdin's projections of the states", "program": "our DFT code", "known_error": "In our tests on 61 crystals, our DFT code and VASP agreed within 0.05 eV on a centre and 1 point on a share nine times in ten, but another choice of orbitals often changes a share by 10 to 60% of itself, and typically moves a centre by 0.1 eV, or by 0.3 for an early metal's d and 0.7 for a metal's p."}, "notes": ["Our DFT code projects the states on free atoms' orbitals, made orthogonal by Löwdin's method, and our own script averages over energy, so counts and shares are approximate.", "A shell's centre is the mean energy of the middle 80% of its filled states, over all its element's atoms, and its marks are the means around their 10% and 90% points. Its count includes its share of the bonds, so a formally empty shell has one too.", "Energies are from the Fermi level, and states are counted down to −17 eV. A shell may have gaps between its marks, so its centre is a mean and needn't be a level. Weight in a distant band can pull a mark far out, and the centre too.", "Densities of states are of both spins, and are converged to about 5%, except beside narrow peaks and in dips. Those at the Fermi level are averaged over about 0.1 eV, so beside a steep edge they take in its tail.", "The rest of the states lies in shells that aren't named, such as most elements' outer s, or in no orbital, as between the atoms. Most metals' empty p shells aren't projected on, so their neighbours' counts and shares take in part of that weight.", "These states are calculated without spin–orbit coupling, which would split Ta 5d."], "caution": "The crystal's structure or ground state is in some doubt; see the notes after the results.", "values": {"filled_shells": {"Ta 5d": {"electrons_per_atom": 3.9, "centre_eV": -3.58, "lower_mark_eV": null, "upper_mark_eV": -0.9}, "V 3d": {"electrons_per_atom": 3.9, "centre_eV": -2.63, "lower_mark_eV": -6.4, "upper_mark_eV": -0.4}, "Ga 4s": {"electrons_per_atom": 1.2, "centre_eV": -6.69, "lower_mark_eV": -9.5, "upper_mark_eV": -3.4}, "Ga 4p": {"electrons_per_atom": 2.2, "centre_eV": -3.44, "lower_mark_eV": -8.0, "upper_mark_eV": -1.4}, "C 2p": {"electrons_per_atom": 3.3, "centre_eV": -4.91, "lower_mark_eV": -6.6, "upper_mark_eV": -3.3}}, "states_at_the_fermi_level_per_eV_per_atom": 0.37, "mean_states_per_eV_per_atom_in_ranges_from_the_fermi_level": {"−1.5 to 0 eV": 0.37, "−0.3 to 0 eV": 0.46, "0 to 0.3 eV": 0.43, "0 to 1.5 eV": 0.63}, "shares_at_the_fermi_level_percent": {"V 3d": 61, "Ta 5d": 25, "Ga 4p": 8, "C 2p": 3, "the rest": 3}, "states_at_the_fermi_level_per_eV_per_atom_of_its_element": {"Ta 5d": 0.37, "V 3d": 0.9, "Ga 4s": 0.006, "Ga 4p": 0.12, "C 2p": 0.049}}, "structure": {"cell": {"a": 3.033, "c": 13.13}, "sites": [["Ta", "2g", 0, 0, 0.3329], ["V", "2h", "1/3", "2/3", 0.1567], ["Ga", "1a", 0, 0, 0], ["Ga", "1d", "1/3", "2/3", 0.5], ["C", "2i", "2/3", "1/3", 0.2354]], "relaxed_in": "r²SCAN", "starting_structure": "a calculated one from the Open Quantum Materials Database"}, "ground_state": {"method": "r²SCAN", "program": "our DFT code", "energy_above_hull_meV_per_atom": 21, "magnetic_order": "antiferromagnetic", "kind_of_order_is_decided_in_this_method": false}, "notes_on_the_results": {"notes": ["Part of Ta 5d lies far down, among the s bands, which pull its lower mark down to −8.7 eV, so that isn't given as a value.", "Within 1.5 eV of the Fermi level the density of states, per eV and atom and averaged over about 0.1 eV, is highest (0.87) at +0.95 eV. Within 1.5 eV of the Fermi level it is lowest (0.29) at −0.75 eV.", "The remaining notes are on the crystal's structure and ground state.", "The magnetic order is undecided, since the lowest states are too close to rank with confidence. DFT often gives a metal weak moments that the real one lacks, so this one's may not be real."]}, "run_times": {"this_property": ["Our DFT code, r²SCAN single point with density of states (16 atoms, 12×12×12 k-mesh, 22×22×22 k-mesh for the density of states, spin-polarised): 12 min on 16 vCPUs (Intel Xeon)."]}}